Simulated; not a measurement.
{"formula": "Sr15Pd5O24", "space_group": "R32", "property": "electric field gradients and quadrupole couplings", "method": {"name": "r²SCAN", "program": "dft", "known_error": "In our tests on 74 crystals, none a known magnet or with a U, 83 quadrupole couplings lay typically 10% from the measured ones, but small ones can be far off, and in four salts with nearly degenerate d orbitals Fe's Mössbauer splittings were mostly 1.6 to 3 times too large."}, "notes": ["The gradients are for atoms at rest. Vzz is the tensor's principal value of largest size. A coupling is the size of eQVzz/h, for the isotope's tabulated quadrupole moment Q (Stone, IAEA, INDC(NDS)-0833, 2021). A site's number counts its element's sites in the structure's order.", "The gradients are those of the magnetic state, whose order, uneven filling of the orbitals or slight distortion can give a site a gradient or an asymmetry that the structure's symmetry forbids. Where it makes a site's atoms differ, the largest is given. An NQR line leaves out the hyperfine field of that order, which would split it.", "The remaining notes are on the crystal's structure and ground state.", "r²SCAN can choose the wrong magnetic order, or give one to a crystal that really has none."], "caution": "Some of these results are doubtful; see the notes after them.", "values": {"sites": {"Sr1": {"Vzz_1e21_V_per_m2": -16.2, "asymmetry": 0.0, "isotope": "87Sr", "quadrupole_coupling_size_MHz": 120, "highest_NQR_line_MHz": 20.0}, "Sr2": {"Vzz_1e21_V_per_m2": -17.5, "asymmetry": 0.0, "isotope": "87Sr", "quadrupole_coupling_size_MHz": 129, "highest_NQR_line_MHz": 21.5}, "Sr3": {"Vzz_1e21_V_per_m2": -6.53, "asymmetry": 0.66, "isotope": "87Sr", "quadrupole_coupling_size_MHz": 48.2, "highest_NQR_line_MHz": 7.74}, "Sr4": {"Vzz_1e21_V_per_m2": -6.97, "asymmetry": 0.28, "isotope": "87Sr", "quadrupole_coupling_size_MHz": 51.4, "highest_NQR_line_MHz": 8.52}, "Sr5": {"Vzz_1e21_V_per_m2": -7.89, "asymmetry": 0.24, "isotope": "87Sr", "quadrupole_coupling_size_MHz": 58.2, "highest_NQR_line_MHz": 9.66}, "Pd1": {"Vzz_1e21_V_per_m2": null}, "Pd2": {"Vzz_1e21_V_per_m2": null}, "Pd3": {"Vzz_1e21_V_per_m2": null}, "O1": {"Vzz_1e21_V_per_m2": 12.6, "asymmetry": 0.15, "Vzz_axis": "towards a neighbouring Pd", "isotope": "17O", "quadrupole_coupling_size_MHz": 7.77, "highest_NQR_line_MHz": 2.32}, "O2": {"Vzz_1e21_V_per_m2": 13.1, "asymmetry": 0.15, "Vzz_axis": "towards a neighbouring Pd", "isotope": "17O", "quadrupole_coupling_size_MHz": 8.13, "highest_NQR_line_MHz": 2.43}, "O3": {"Vzz_1e21_V_per_m2": 9.46, "asymmetry": 0.97, "isotope": "17O", "quadrupole_coupling_size_MHz": 5.85, "highest_NQR_line_MHz": 1.56}, "O4": {"Vzz_1e21_V_per_m2": 12.9, "asymmetry": 0.17, "Vzz_axis": "towards a neighbouring Pd", "isotope": "17O", "quadrupole_coupling_size_MHz": 7.97, "highest_NQR_line_MHz": 2.38}}}, "structure": {"cell": {"a": 9.685, "c": 23.644}, "sites": [["Sr", "3a", 0, 0, 0], ["Sr", "6c", 0, 0, 0.2508], ["Sr", "9d", 0.3694, 0, 0], ["Sr", "9e", 0.3605, 0, 0.5], ["Sr", "18f", 0.002, 0.631, 0.2474], ["Pd", "3b", 0, 0, 0.5], ["Pd", "6c", 0, 0, 0.1254], ["Pd", "6c", 0, 0, 0.3763], ["O", "18f", 0.0239, 0.1854, 0.9247], ["O", "18f", 0.0247, 0.842, 0.1755], ["O", "18f", 0.0287, 0.1781, 0.4284], ["O", "18f", 0.0275, 0.8422, 0.6736]], "relaxed_in": "r²SCAN", "starting_structure": "a calculated one from the Materials Project"}, "ground_state": {"method": "r²SCAN", "program": "dft", "energy_above_hull_meV_per_atom": 20, "magnetic_order": "antiferromagnetic"}, "notes_on_the_results": {"notes": ["In 10²¹ V/m², Vzz comes out as +9.78 (asymmetry 0.00) at Pd1, +0.92 (asymmetry 0.00) at Pd2 and +0.66 (asymmetry 0.00) at Pd3. That isn't given as a value, since it's what is left of large parts that cancel, on which our codes have disagreed.", "By Löwdin's projections, O1's p orbital along the axis of Vzz holds 1.45 electrons, and the two across it 1.75 each on average; O2's p orbital along the axis of Vzz holds 1.43 electrons, and the two across it 1.75 each on average; O4's p orbital along the axis of Vzz holds 1.44 electrons, and the two across it 1.75 each on average. These counts move charge from anions to cations, so they compare only between sites with like neighbours, and to about 0.03 electron. In our tests such counts followed large changes of a gradient, but not always those of about 10%.", "Where the asymmetry is near 1, Vzz's sign and axis say little.", "The remaining notes are on the crystal's structure and ground state.", "Another structure of this formula, one from the Materials Project in space group C2, lies 17 meV per atom below the crystal.", "Without a U, the gap in r²SCAN of a compound with moments on an open d shell can be several times too narrow."]}, "run_times": {"this_property": ["r²SCAN single point with electric field gradients (88 atoms, 32 k-points, spin-polarised): 4.6 min on 16 vCPUs (AMD EPYC).", "r²SCAN single point (88 atoms, 32 k-points, spin-polarised): 7.3 min on 16 vCPUs (AMD EPYC).", "Together these used 3.2 vCPU-hours."]}}